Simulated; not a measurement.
{"formula": "HfTi2Ni2Pd2As4", "space_group": "Pm", "property": "band gap", "method": {"name": "HSE06, without phonons or spin–orbit coupling, but for the values that name the coupling", "program": "dft", "known_error": "In our tests HSE06 closed several narrow gaps, of up to 0.3 eV, and an optical one of 0.75 eV. A zero can also be false where the real crystal has a lower symmetry."}, "structure": {"cell": {"a": 6.409, "b": 3.765, "c": 7.303, "beta": 90.23}, "sites": [["Hf", "1a", 0, 0, 0], ["Ti", "1a", 0.4931, 0, 0.8696], ["Ti", "1b", 0.925, 0.5, 0.3863], ["Ni", "1a", 0.0821, 0, 0.6361], ["Ni", "1b", 0.8431, 0.5, 0.747], ["Pd", "1a", 0.6028, 0, 0.2645], ["Pd", "1b", 0.3047, 0.5, 0.1275], ["As", "1a", 0.2018, 0, 0.3377], ["As", "1a", 0.7062, 0, 0.5857], ["As", "1b", 0.2252, 0.5, 0.781], ["As", "1b", 0.7078, 0.5, 0.0527]], "relaxed_in": "r²SCAN", "starting_structure": "a calculated one from the Open Quantum Materials Database"}, "values": {"band_gap_eV": 0.0, "band_gap_with_spin_orbit_eV": 0.0}, "ground_state": {"method": "r²SCAN", "program": "dft", "energy_above_hull_meV_per_atom": 16, "band_gap_eV": 0.0, "band_gap_with_spin_orbit_eV": 0.0, "magnetic_order": "none"}, "notes_on_the_results": {"notes": ["The valence and conduction bands overlap, by at least 0.38 eV.", "When HSE06 is made self-consistent with spin–orbit coupling, any gap is still under 0.05 eV."]}, "run_times": {"this_property": ["HSE06 single point with band energies (11 atoms, 105 k-points, bands at 16 k-points): 69 s on 16 vCPUs (AMD EPYC).", "HSE06+SOC single point with band energies (11 atoms, 105 k-points, bands at 5 k-points): 5.0 min on 32 vCPUs (AMD EPYC).", "Together these used 3.0 vCPU-hours."]}}